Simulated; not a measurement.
{"formula": "ZrMnCo2Ir2Al2", "space_group": "P-4m2", "property": "Bader charges", "method": {"name": "r²SCAN, with Bader's analysis of the density", "program": "our DFT code", "known_error": "In our tests on over 100 crystals, our DFT code's and VASP's mean charges of an element differed by 0.01 e in the median, and by about 0.3 e at most, in perchlorates, where our DFT code's match a calculation with all the electrons."}, "notes": ["Sites are numbered by element in the order of the structure's list, and are given only where an element's atoms differ by 0.05 e or more.", "A Bader charge is not an oxidation state: in a salt it's usually smaller, and in an alloy it also counts how the atoms share the space.", "Our own script averages the atoms' charges, and gives any maximum of the density on a bond between two like atoms of a non-metal or metalloid to those atoms.", "Electrons between the atoms, as in an electride, count as an atom's unless the density has a maximum there.", "The values leave out spin–orbit coupling.", "The remaining notes are on the crystal's structure and ground state.", "r²SCAN puts the magnetic metals Cr, Fe and Co too low in energy beside many of their compounds, so one that has been made can seem unstable, most of all where that element is among its competing phases.", "r²SCAN can give a metal moments that are too large, or that the real one lacks, and can choose the wrong order."], "values": {"mean_charges_e": {"Zr": 1.65, "Mn": 0.76, "Co": -0.49, "Ir": -2.61, "Al": 1.9}, "charges_of_unlike_sites_e": {"Al1": 1.8, "Al2": 2.01}, "mean_basin_volumes_Å3": {"Zr": 11.7, "Mn": 10.1, "Co": 13.9, "Ir": 24.9, "Al": 5.9}}, "structure": {"cell": {"a": 4.247, "c": 6.157}, "sites": [["Zr", "1a", 0, 0, 0], ["Mn", "1c", 0.5, 0.5, 0.5], ["Co", "2g", 0, 0.5, 0.2665], ["Ir", "2g", 0, 0.5, 0.7381], ["Al", "1b", 0.5, 0.5, 0], ["Al", "1d", 0, 0, 0.5]], "relaxed_in": "r²SCAN", "starting_structure": "a calculated one from the Open Quantum Materials Database"}, "ground_state": {"method": "r²SCAN", "program": "our DFT code", "energy_above_hull_meV_per_atom": 6, "magnetic_order": "ferromagnetic"}, "run_times": {"this_property": ["Our DFT code, r²SCAN single point with Bader charges (8 atoms, 768 k-points, spin-polarised): 88 s on 4 vCPUs (AMD EPYC)."]}}